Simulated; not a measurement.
{"film": "Al3Ti", "face": "Al₃Ti(110)", "precursor": "TiF4", "co_reactants": ["Al(CH3)2Cl", "H2"], "about": "A calculated cycle of thermal atomic layer deposition (ALD), in growth on one face of the film itself, so it says nothing of nucleation on another material. Its values are calculated, and use a measurement only where they say so. The precursor and the process may never have been tried, and volatility wasn't calculated. * marks an adsorbed species, (g) a gas and (s) a solid. Formulas show which atoms are joined, and no multiple bonds.", "caveat": "In rev-vdW-DF2's tests of this slab with Cl, CO and an adatom, a finer k-mesh than the energies' moved an energy of adsorption by up to 0.03 eV (1.9%), a wider cell (where the site was the same) by 0.007 eV (0.5%), and more held layers by 0.07 eV (4.5%), where the percentages are of those energies' mean size.", "series": ["Thermal ALD on Al₃Ti(110) with Al(CH3)2Cl and then H2, in which the metal's precursor changes", "Thermal ALD on Al₃Ti(110) from TiF4, in which the co-reactant changes", "Thermal ALD from TiF4 and Al(CH3)2Cl and then H2, in which the film or its face changes"], "conditions": "TiF4 at 10 Pa for 2 s, then Al(CH3)2Cl at 100 Pa for 10 s, then H2 at 100 Pa for 10 s, each followed by 5 s in vacuum. Single Al(CH3)2Cl units are in equilibrium with larger molecules, which are taken to land as such units with no barrier.", "method": {"slab": "The slab was cut from the crystal at rev-vdW-DF2's lattice (a = 3.833, c = 8.610 Å), and is 8.1 Å thick, with its lowest 57% of atoms held and Al outermost. In rev-vdW-DF2 it had the lowest surface energy of 23 endings of 9 low-index faces that aren't polar, each in its smallest cell, at chemical potentials midway between those of the film's equilibria with its two neighbouring solids.", "dft": "Plane-wave PAW DFT in our DFT code. Each adsorbed fragment and each step was calculated alone on a slab about 11 to 14 Å wide. Learned potentials proposed poses and paths, and rev-vdW-DF2 gave the structures and the adsorbates' harmonic vibrations. r²SCAN+rVV10, optB88-vdW and RPBE are single points on those. optB88-vdW is close kin to rev-vdW-DF2, so their agreement shows little. RPBE has no dispersion, and can leave a molecule unbound on those structures, which acts as a false barrier to its landing, so its kinetics means little for bulky precursors.", "network": "The steps were listed by rule: the loss of each ligand, the scissions of small fragments, chosen transfers of H and of ligands, and the ways to volatile products. A step outside that list may be faster. A metal complex or silane that any of our cycles doses is taken only in the pose in which it lands, even where a step makes it on the face. Some have a form that is lower by 0.2 to about 2 eV, so such a step can be far too slow. No step here joins C* to C2*, which can matter. The co-reactant by itself runs on all this cycle's steps, which depend on the precursor's ligands, so its own deposit, and whether growth counts as self-limited, can differ greatly between cycles on one face.", "rates": "Harmonic transition-state theory, on the adsorbates' own modes less a saddle's lowest, with those under 50 cm⁻¹ raised to that, and ideal gases with their full entropy. There's no tunnelling, and equivalent paths count once. Diffusion and a molecule's landing in its adsorbed state are assumed to have no barrier. An atom joins or leaves a solid, with no barrier, as a bare adatom. On a flat face a lone one usually lies well above the solid, so the last ligand may leave more easily at a real step or island. A metal atom can also do so with one of the face's O, as at a kink, and in a further run with one halogen. Either can give etching, which may or may not be real. Where DFT's layers of a compound film's own elements, or of Al or Zn, gather into islands, atoms also pass straight between those and the solids, which can speed etching as well as growth, though a step's values are a lone adatom's. Other atoms first have to leave theirs.", "simulation": "Our own mean-field rate equations, with 15 sites a nm² and nothing fitted to measurements, ran from the clean face for up to 100 cycles. Residues can go on building up for thousands, so even a growth that isn't marked as still changing may later fall, or stop. By-products never return, one with a metal, Si or B but no C or H leaves no faster than its vapour pressure in that functional allows (where it isn't also a reactant, and the calculated solids and 100 Pa of O2 can make it up; RPBE's is often many powers of ten above the others', and can give false etching), and the face keeps its structure. In a cycle, residues stay on top and block the face, and a solid that their chemical potentials favour is only noted. The precursor was also run by itself, on the steps that all its cycles on this face share, and once more with its metal's carbides, nitrides, oxides and phosphides free to grow and one atomic layer of the film within reach. Any carbon of its own can also become graphite, with no barrier, in a third such run, and in no other. In those three its own O, and its N except on a nitride, are crowded as its other fragments are. No other solid has a surface of its own, so the model can miss the growth of an oxide that ends a real window. The cycles ended sooner only where they repeated exactly, or were very slow to integrate. Any others are marked as still changing if their deposit varied by over 5% plus 0.005 atoms a nm² in the last 30, unless they swing. A swing's mean can depend on the time steps. The cycles' time steps are five times shorter than usual here. The metal and each calculated compound of the film's two elements can grow, with no barrier to nucleation or to mixing, though a bare metal atom reaches a compound only through its pure solid, and one atomic layer of the earlier film can react in each cycle, or in the whole of a reactant's run by itself. Many windows rest on that depth. Bare foreign adatoms that are under 1e-20 a site name no solid, unless the face also holds islands of them, or bare carbon chains.", "crowding": "A fragment's binding weakens as in DFT's layers of it, or of one with the same two or more atoms other than H, and steeply beyond the densest, which a small cell can make too sharp for a large ligand. Any other, and NH3, is raised by the layer's spreading pressure times its van der Waals footprint, and if it's volatile by at most its binding. Any attraction in DFT's layers is left out, unless single atoms gather into islands. A gas with a calculated vapour pressure counts as volatile above 1e-4 Pa, a sharp switch that can itself start or stop the growth. Only this cycle's own layers lend their curves, so another cycle on this face may crowd the same fragment differently. A molecule that may lie on top of the layer takes almost no room, so one that evaporates slowly can pile up past a layer. A metal complex's saddle is raised as its reactants are, and any other by the mean of its two sides. There are no hydrogen bonds between unlike species, so NH3 and H2O are hindered too much. In 5678 of our rev-vdW-DF2 calculations of a fragment or a saddle in a layer of another, made after this rule was chosen, the mean rise was 0.52 eV, and 0.80 eV by this rule, whose mean error was 0.50 eV (77% of the rises' mean size). 40% of those layers were of O, CO, Cl or F, and 75% on pure metals. A full layer can jam, since a step's products need their whole size in it, which can give a false lack of growth. Growth can be very sensitive to those sizes: making one residue 7% smaller cut one cycle's a hundredfold, and giving fragments that differ only in H their own sizes, in place of one, moved some onsets by over 200 K, in several functionals alike. The model also assumes that H crowds only H, that bare metal atoms crowd only each other, that a co-reactant's own O, N, halogen, Si, B, Al or Zn species crowd only each other (but for O beside a halide or oxide precursor), and that all the rest crowd each other. In DFT's layers those groups do crowd each other. The assumption stands in for a real layer's defects and for reactions on top of it, so the groups' amounts can add up to more than a real face holds. One further run has a single group."}, "checks_against_measurements": ["This model missed our pass mark against published processes (70% of each outcome right, and temperatures within 50 K, better than guessing their median and 75% in order). So did an earlier version, whose cases guided its changes. It ran at its own doses, on flat faces, and is fitted to no case, but wasn't built blind to any. Growth counted, self-limited or not, at any temperature that the paper tried, unless one foreign solid stayed favoured. The figures are rev-vdW-DF2's. Its new cases are too few for a pass. Of 6 processes that grew the metal, it grew it in 3, but all of those are just old cases with one more dose. In 6 that grew an oxide or a nitride, it grew no metal, but nothing else either. For 7 precursors, its temperatures of decomposition were a mean 219 K from the published ones (42% of the absolute temperature; +162 K with its sign), or 120 K (23%; +40 K) if their carbon can become graphite, against 85 K for guessing their median. Many of the published ones are only upper bounds, and one is disputed. On the old cases, which are no test of the changes, it grew the metal in 19 of the 24 that did (RPBE in 4, and rev-vdW-DF2 in 2 if every adsorbate crowds every other), and wrongly in 3 of the 11 that didn't. It was off by 78 K (16%; +58 K) in 18 lowest reported temperatures of growth, against 47 K for guessing, and by 267 K (50%; +255 K) in 8 of decomposition, or 126 K (24%; +37 K) with graphite, against 86 K. Temperatures outside 50 to 650 °C count as those ends, and without graphite 9 of the 15 precursors didn't decompose below 650 °C. Most of the processes that grew the metal burn the ligands of Ru, Rh or Ir, and none confirms the model's growth from a chloride, or of a silicide or an aluminide.", "Against the tabulated enthalpies of 26 whole reactions of 12 precursors (halides, carbonyls and RuO₄), for each molecule of precursor, the mean absolute error was 1.57 eV (47% of the mean size) in rev-vdW-DF2, 1.59 (47%) in r²SCAN+rVV10, 1.94 (57%) in optB88-vdW and 1.76 (52%) in RPBE. Every one was too far uphill in every method, so the methods' spread doesn't show this error. VASP repeated three of them in all but RPBE, and was a further 0.05 to 0.36 eV uphill (2% to 13% of the error). In rev-vdW-DF2, 93 differences between them of over 0.3 eV (5.1 on average) were 15% off, and 95% had the right sign. So rev-vdW-DF2 missed our pass mark (0.5 eV and 15%). For 3 that burn two precursors' ligands, the mean absolute error was 5.53 eV (8.9% of the mean size) in rev-vdW-DF2, 4.46 (7.1%) in r²SCAN+rVV10, 5.67 (9.1%) in optB88-vdW and 4.88 (7.8%) in RPBE. So rev-vdW-DF2 missed our pass mark (the same).", "Against 15 barriers of small molecules on Ru, Rh, Ir and NiAl, derived from measurements (three are those of functionals that match molecular beams, one of them RPBE), the mean absolute error was 0.41 eV (46% of the mean size) in rev-vdW-DF2, 0.50 (55%) in r²SCAN+rVV10, 0.35 (39%) in optB88-vdW and 0.16 (18%) in RPBE. On average rev-vdW-DF2 put the 7 from the gas 0.56 eV (77%) too low, the 5 splittings on the surface 0.29 eV (31%) too low and the 3 recombinations 0.28 eV (22%) too high. In rev-vdW-DF2, 29 differences between them of over 0.2 eV (0.87 on average) were 58% off, and 86% had the right sign. So rev-vdW-DF2 missed our pass mark (0.2 eV and 25%, with differences under 50% off and 85% right in sign). RPBE met it. Trends between faces are barely tested. No measured case had a halogen, a precursor or a large ligand, or was on Mo or a silicide.", "Against 9 binding energies of H, O and small molecules on Ru, Rh and Ir, derived from measurements, the mean absolute error was 0.33 eV (29% of the mean size) in rev-vdW-DF2, 0.49 (43%) in r²SCAN+rVV10, 0.33 (29%) in optB88-vdW and 0.29 (25%) in RPBE. In rev-vdW-DF2, all of them were too strong. RPBE's error is mostly that of NH₃ and two alkanes, which it binds too weakly or not at all. In rev-vdW-DF2, 7 differences between them of over 0.2 eV (0.61 on average) were 25% off, and 100% had the right sign. So rev-vdW-DF2 missed our pass mark (0.2 eV and 25%, with differences under 50% off and 85% right in sign). Trends between faces are barely tested. No measured case had a halogen, a precursor or a large ligand, or was on Mo or a compound."], "this_network": {"fragments": 68, "steps": {"with a saddle": 100, "with no saddle on their lowest proposed path": 4, "with an estimated top": 2, "dropped, since a fragment of theirs falls apart by itself": 2}, "layers": 13}, "how_steps_are_given": "Each functional's list is the reaction energy and the barrier (electronic, in eV), and log10 of the rate constant per second at 200, 300 and 400 °C. All are for the bare face, and count from reactants that lie apart, so crowding changes them. A rate is the constant times each reactant's coverage, and a landing's is for one site at its dose's pressure. The bonds and the prefactor are rev-vdW-DF2's, and the prefactor goes with the electronic barrier at 300 °C. The lists of fastest steps rank only scissions, chosen transfers and desorption, and not additions or most other reverse steps, which may be faster.", "cycle": {"simulation": "rev-vdW-DF2's at 225 °C", "outcome": "self-limited growth, with solid TiC favoured", "its last cycle's balance for each Ti atom, to two figures, without traces but with side reactions, which an endless supply of gas can make huge": "23 [Al(CH3)2Cl]2(g) + 560000 Al(CH3)2Cl(g) + 3.1 TiF4(g) → 0.034 Al3Ti(s) + 0.96 TiAl2(s) + 2.1 TiCl4(g) + 280000 Al(CH3)3(g) + 12 Al(CH3)2F(g) + 2.1 AlH(CH3)2(g) + 280000 Al(CH3)Cl2(g) + 0.67 Al(CH3)ClF(g) + 10 AlCl3(g) + 0.17 C2H4(g) + 5.7 C2H2(g) + 10 H2(g) + 0.4 CH4(g)", "route": "One closed route along that cycle's net flows, for one unit of TiAl2. Others run beside it, so its net reaction needn't be the balance. On balance this route takes up no H2.", "net": {"reaction": "12 Al(CH3)2Cl(g) + TiF4(g) → TiAl2(s) + 4 Al(CH3)2F(g) + 6 Al(CH3)Cl2(g) + 5 C2H2(g) + 10 H2(g)", "electronic energy, and free energy at 200, 300 and 400 °C with each gas at 1 bar, in eV": {"rev-vdW-DF2": [15.59, 7.34, 6.03, 4.68], "r²SCAN+rVV10": [17.1, 8.85, 7.54, 6.19], "optB88-vdW": [15.65, 7.41, 6.1, 4.75], "RPBE": [15.72, 7.47, 6.16, 4.81]}, "agreement": "The functionals agree on the sign at 300 °C, where they differ by up to 1.51 eV, or 23% of its mean size.", "by_other_methods": {"about": "Enthalpy at 298 K, partly from measurement. The gases and the solid's free atoms are in each method, in Gaussians, with rev-vdW-DF2's vibrations. The atoms condense by their elements' measured enthalpies of sublimation (CRC Handbook, 2000), and a compound forms from its elements in rev-vdW-DF2. It has no spin–orbit coupling, whose lowering of a heavy atom would put deposition further downhill. No rate or simulation uses it. Against the tabulated enthalpies of 12 reductions of gaseous halides and oxides by H₂, the mean absolute error was 0.46 eV (20% of the mean size) in ωB97M-V, 0.55 (23%) in ωB97M(2) and 0.35 (15%) in CCSD(T). So ωB97M-V missed our pass mark (0.5 eV and 15%). On the 26 reactions by which the slabs' methods were checked, the mean absolute error was 0.72 eV (21% of the mean size) in ωB97M-V, 0.85 (25%) in ωB97M(2) and 0.32 (9.4%) in CCSD(T). On the 3 that burn ligands, the mean absolute error was 1.68 eV (2.7% of the mean size) in ωB97M-V, 1.68 (2.7%) in ωB97M(2) and 0.32 (2.1%) in CCSD(T) (on the 1 that gave a value). No scored case had Rh or Ir.", "enthalpy_at_25_°C_eV": {"CCSD(T)": 12.82, "ωB97M-V": 13.78, "ωB97M(2)": 13.68}}}, "doses": [{"dose": "TiF4", "sum": "TiF4(g) → TiF4*", "steps": [{"step": "TiF4(g) → TiF4*", "rev-vdW-DF2": [-2.34, 0.0, 3.9, 3.8, 3.8], "r²SCAN+rVV10": [-2.68, 0.0, 3.9, 3.8, 3.8], "optB88-vdW": [-2.48, 0.0, 3.9, 3.8, 3.8], "RPBE": [-1.24, 0.0, 3.9, 3.8, 3.8]}]}, {"dose": "Al(CH3)2Cl", "sum": "12 Al(CH3)2Cl(g) + TiF4* → TiAl2(s) + 4 Al(CH3)2F(g) + 6 Al(CH3)Cl2(g) + 5 C2H2(g) + 10 H2(g)", "steps": [{"step": "Al(CH3)2Cl(g) → Al(CH3)2Cl*", "times": "12", "rev-vdW-DF2": [-1.05, 0.0, 4.7, 4.9, 4.8], "r²SCAN+rVV10": [-1.09, 0.0, 4.0, 4.8, 4.8], "optB88-vdW": [-1.03, 0.0, 4.5, 4.9, 4.8], "RPBE": [-0.18, 0.0, 2.1, 2.0, 1.9]}, {"step": "Al(CH3)2Cl* → Al(CH3)Cl* + CH3*", "times": "12", "note": "Its lowest proposed path had no saddle. Any further barrier is the height of a pose on that path over the lowest one.", "rev-vdW-DF2": [-0.24, 0.0, 13.0, 13.1, 13.1], "r²SCAN+rVV10": [-0.27, 0.0, 13.0, 13.1, 13.1], "optB88-vdW": [-0.25, 0.0, 13.0, 13.1, 13.1], "RPBE": [-0.39, 0.0, 13.0, 13.1, 13.1], "log10_prefactor": 13.1}, {"step": "TiF4* → TiF3* + F*", "rev-vdW-DF2": [0.85, 1.02, 2.7, 4.6, 5.9], "r²SCAN+rVV10": [0.8, 1.17, 1.1, 3.3, 4.8], "optB88-vdW": [0.85, 1.03, 2.6, 4.5, 5.9], "RPBE": [0.75, 0.93, 3.6, 5.4, 6.6], "bonds_at_the_saddle": "Ti–F 3.08 Å", "log10_prefactor": 13.6}, {"step": "TiF3* → TiF2* + F*", "rev-vdW-DF2": [0.44, 0.66, 6.2, 7.4, 8.3], "r²SCAN+rVV10": [0.63, 0.77, 5.0, 6.4, 7.4], "optB88-vdW": [0.45, 0.66, 6.2, 7.4, 8.3], "RPBE": [0.4, 0.58, 7.1, 8.1, 8.9], "bonds_at_the_saddle": "Ti–F 3.12 Å", "log10_prefactor": 13.2}, {"step": "TiF2* → TiF* + F*", "rev-vdW-DF2": [0.7, 1.07, 2.4, 4.4, 5.8], "r²SCAN+rVV10": [0.54, 0.98, 3.4, 5.2, 6.5], "optB88-vdW": [0.72, 1.08, 2.3, 4.3, 5.7], "RPBE": [0.44, 0.76, 5.7, 7.2, 8.2], "bonds_at_the_saddle": "Ti–F 3.34 Å", "log10_prefactor": 13.9}, {"step": "TiF* → Ti* + F*", "rev-vdW-DF2": [0.85, 1.05, 1.2, 3.1, 4.5], "r²SCAN+rVV10": [0.92, 1.16, 0.0, 2.1, 3.6], "optB88-vdW": [0.81, 1.01, 1.6, 3.5, 4.8], "RPBE": [1.05, 1.22, -0.7, 1.6, 3.2], "bonds_at_the_saddle": "Ti–F 3.08 Å", "log10_prefactor": 12.3}, {"step": "Al(CH3)Cl* + F* → Al(CH3)ClF*", "times": "4", "rev-vdW-DF2": [-0.43, 0.13, 11.2, 11.4, 11.6], "r²SCAN+rVV10": [-0.48, 0.19, 10.6, 10.9, 11.2], "optB88-vdW": [-0.45, 0.12, 11.3, 11.5, 11.7], "RPBE": [-0.39, 0.15, 10.9, 11.2, 11.4], "bonds_at_the_saddle": "Al–F 2.75 Å", "log10_prefactor": 12.5}, {"step": "Al(CH3)ClF* → Al(CH3)F* + Cl*", "times": "4", "rev-vdW-DF2": [0.25, 0.25, 10.3, 10.8, 11.1], "r²SCAN+rVV10": [0.26, 0.27, 10.0, 10.4, 10.8], "optB88-vdW": [0.26, 0.26, 10.2, 10.7, 11.0], "RPBE": [0.18, 0.22, 10.4, 10.8, 11.1], "bonds_at_the_saddle": "Al–Cl 3.14 Å", "log10_prefactor": 12.9}, {"step": "Ti* → Ti(s)", "reaction_energy_eV": {"rev-vdW-DF2": -0.8, "r²SCAN+rVV10": -0.58, "optB88-vdW": -0.79, "RPBE": -0.67}}, {"step": "Al(CH3)F* + CH3* → Al(CH3)2F*", "times": "4", "rev-vdW-DF2": [-0.02, 0.01, 11.0, 11.0, 11.0], "r²SCAN+rVV10": [-0.09, 0.0, 11.8, 11.7, 11.6], "optB88-vdW": [0.0, 0.03, 10.8, 10.9, 10.9], "RPBE": [0.11, 0.15, 9.5, 9.8, 10.0], "bonds_at_the_saddle": "Al–C 2.47 Å", "log10_prefactor": 11.1}, {"step": "Al(CH3)2F* → Al(CH3)2F(g)", "times": "4", "rev-vdW-DF2": [1.33, 1.33, 4.0, 6.3, 7.9], "r²SCAN+rVV10": [1.55, 1.55, 1.6, 4.4, 6.3], "optB88-vdW": [1.32, 1.32, 4.1, 6.4, 8.0], "RPBE": [0.57, 0.57, 12.1, 13.0, 13.1], "log10_prefactor": 18.0}, {"step": "CH3* → CH2* + H*", "times": "10", "rev-vdW-DF2": [0.15, 0.98, 3.3, 4.8, 5.8], "r²SCAN+rVV10": [0.12, 0.95, 3.6, 5.0, 6.0], "optB88-vdW": [0.17, 1.08, 2.2, 3.9, 5.1], "RPBE": [0.5, 1.29, 0.0, 2.0, 3.5], "bonds_at_the_saddle": "C–H 1.68 Å", "log10_prefactor": 13.3}, {"step": "CH2* → CH* + H*", "times": "10", "rev-vdW-DF2": [0.23, 0.62, 7.5, 8.5, 9.2], "r²SCAN+rVV10": [0.24, 0.68, 6.9, 7.9, 8.7], "optB88-vdW": [0.27, 0.65, 7.2, 8.2, 8.9], "RPBE": [0.42, 0.71, 6.6, 7.7, 8.5], "bonds_at_the_saddle": "C–H 1.67 Å", "log10_prefactor": 14.0}, {"step": "2 CH* → C2H2*", "times": "5", "rev-vdW-DF2": [-0.17, 0.6, 6.7, 7.8, 8.6], "r²SCAN+rVV10": [-0.13, 0.7, 5.7, 7.0, 7.9], "optB88-vdW": [-0.13, 0.57, 7.0, 8.1, 8.9], "RPBE": [-0.27, 0.48, 8.0, 8.9, 9.5], "bonds_at_the_saddle": "C–C 2.08 Å", "log10_prefactor": 13.1}, {"step": "C2H2* → C2H2(g)", "times": "5", "rev-vdW-DF2": [2.27, 2.27, -6.8, -2.7, 0.2], "r²SCAN+rVV10": [2.4, 2.4, -8.2, -3.8, -0.7], "optB88-vdW": [2.22, 2.22, -6.2, -2.2, 0.6], "RPBE": [1.49, 1.49, 1.6, 4.2, 6.1], "log10_prefactor": 17.3}, {"step": "2 H* → H2*", "times": "10", "note": "Its top is the highest of several saddles.", "rev-vdW-DF2": [0.25, 0.7, 6.2, 7.6, 8.6], "r²SCAN+rVV10": [0.32, 0.78, 5.4, 7.0, 8.1], "optB88-vdW": [0.21, 0.68, 6.4, 7.8, 8.8], "RPBE": [-0.02, 0.54, 7.9, 9.1, 9.9], "bonds_at_the_saddle": "H–H 0.78 Å", "log10_prefactor": 13.8}, {"step": "H2* → H2(g)", "times": "10", "rev-vdW-DF2": [0.05, 0.05, 11.3, 11.2, 11.1], "r²SCAN+rVV10": [0.05, 0.05, 11.3, 11.2, 11.2], "optB88-vdW": [0.06, 0.06, 11.1, 11.1, 11.0], "RPBE": [-0.01, 0.0, 11.9, 11.8, 11.6], "log10_prefactor": 11.7}, {"step": "Al(CH3)Cl* + Cl* → Al(CH3)Cl2*", "times": "8", "rev-vdW-DF2": [-0.22, 0.01, 12.3, 12.3, 12.3], "r²SCAN+rVV10": [-0.23, 0.03, 12.1, 12.1, 12.2], "optB88-vdW": [-0.23, 0.0, 12.4, 12.4, 12.4], "RPBE": [-0.14, 0.07, 11.6, 11.8, 11.9], "bonds_at_the_saddle": "Al–Cl 3.28 Å", "log10_prefactor": 12.4}, {"step": "Al(CH3)Cl2* → AlCl2* + CH3*", "times": "2", "rev-vdW-DF2": [0.38, 0.38, 8.6, 9.2, 9.6], "r²SCAN+rVV10": [0.44, 0.44, 8.6, 9.2, 9.7], "optB88-vdW": [0.38, 0.38, 8.4, 9.1, 9.5], "RPBE": [0.28, 0.37, 8.3, 9.0, 9.5], "bonds_at_the_saddle": "Al–C 2.65 Å", "log10_prefactor": 12.6}, {"step": "Al(CH3)Cl2* → Al(CH3)Cl2(g)", "times": "6", "rev-vdW-DF2": [1.77, 1.77, -1.2, 1.9, 4.1], "r²SCAN+rVV10": [1.87, 1.87, -2.3, 1.0, 3.3], "optB88-vdW": [1.76, 1.76, -1.0, 2.0, 4.2], "RPBE": [0.94, 0.94, 7.7, 9.3, 10.3], "log10_prefactor": 17.5}, {"step": "AlCl2* → AlCl* + Cl*", "times": "2", "rev-vdW-DF2": [0.34, 0.36, 8.8, 9.5, 10.0], "r²SCAN+rVV10": [0.35, 0.4, 8.5, 9.2, 9.7], "optB88-vdW": [0.34, 0.36, 8.9, 9.5, 10.0], "RPBE": [0.27, 0.33, 9.1, 9.8, 10.2], "bonds_at_the_saddle": "Al–Cl 3.19 Å", "log10_prefactor": 12.7}, {"step": "AlCl* → Al* + Cl*", "times": "2", "rev-vdW-DF2": [0.28, 0.68, 5.3, 6.5, 7.4], "r²SCAN+rVV10": [0.35, 0.83, 3.6, 5.2, 6.3], "optB88-vdW": [0.28, 0.67, 5.4, 6.6, 7.5], "RPBE": [0.33, 0.73, 4.8, 6.1, 7.1], "bonds_at_the_saddle": "Al–Cl 2.77 Å", "log10_prefactor": 12.5}, {"step": "1/2 Ti(s) + Al* → 1/2 TiAl2(s)", "times": "2", "reaction_energy_eV": {"rev-vdW-DF2": -0.69, "r²SCAN+rVV10": -0.79, "optB88-vdW": -0.66, "RPBE": -0.66}}]}]}, "competing_reactions": {"fastest_steps_of_each_reactant_and_ligand": {"TiF4*": [{"step": "TiF4* + Al(CH3)2* → Al(CH3)2F* + TiF3*", "rev-vdW-DF2": [0.45, 0.63, 6.0, 7.2, 8.0], "r²SCAN+rVV10": [0.33, 0.69, 5.4, 6.7, 7.6], "optB88-vdW": [0.46, 0.63, 6.0, 7.2, 8.0], "RPBE": [0.42, 0.64, 5.9, 7.1, 7.9], "bonds_at_the_saddle": "Ti–F 3.24 Å, Al–F 1.92 Å", "log10_prefactor": 12.7}, {"step": "TiF4* + Al* → TiF3* + AlF*", "note": "Its top is the highest of several saddles.", "rev-vdW-DF2": [0.52, 0.89, 3.5, 5.2, 6.3], "r²SCAN+rVV10": [0.44, 0.82, 4.3, 5.9, 6.9], "optB88-vdW": [0.53, 0.89, 3.5, 5.2, 6.4], "RPBE": [0.37, 0.87, 3.7, 5.4, 6.5], "bonds_at_the_saddle": "Ti–F 2.90 Å, F–Al 1.71 Å", "log10_prefactor": 13.0}, {"step": "TiF4* → TiF3* + F*", "values": "as above"}, {"step": "TiF4* → TiF4(g)", "rev-vdW-DF2": [2.34, 2.34, -6.6, -2.4, 0.5], "r²SCAN+rVV10": [2.68, 2.68, -10.3, -5.5, -2.1], "optB88-vdW": [2.48, 2.48, -8.1, -3.7, -0.6], "RPBE": [1.24, 1.24, 5.1, 7.2, 8.7], "log10_prefactor": 18.1}], "Al(CH3)2Cl*": [{"step": "Al(CH3)2Cl* → Al(CH3)Cl* + CH3*", "values": "as above"}, {"step": "Al(CH3)2Cl* → Al(CH3)2* + Cl*", "note": "Its top isn't a converged saddle, but is held where a learned potential's was.", "rev-vdW-DF2": [-0.05, 0.0, 13.0, 12.9, 12.8], "r²SCAN+rVV10": [-0.1, 0.0, 13.0, 13.1, 13.1], "optB88-vdW": [-0.05, 0.0, 12.8, 12.7, 12.7], "RPBE": [-0.16, 0.0, 13.0, 13.0, 12.9], "log10_prefactor": 12.9}, {"step": "Al(CH3)2Cl* → Al(CH3)2Cl(g)", "rev-vdW-DF2": [1.05, 1.05, 6.6, 8.4, 9.6], "r²SCAN+rVV10": [1.09, 1.09, 6.1, 8.0, 9.3], "optB88-vdW": [1.03, 1.03, 6.8, 8.5, 9.7], "RPBE": [0.18, 0.18, 13.0, 13.1, 13.1], "log10_prefactor": 17.6}], "H2*": [{"step": "H2* → H2(g)", "values": "as above"}, {"step": "H2* → 2 H*", "note": "Its top is the highest of several saddles.", "rev-vdW-DF2": [-0.25, 0.45, 5.3, 6.2, 6.7], "r²SCAN+rVV10": [-0.32, 0.46, 5.3, 6.2, 6.7], "optB88-vdW": [-0.21, 0.47, 5.2, 6.0, 6.6], "RPBE": [0.02, 0.55, 4.3, 5.3, 6.0], "bonds_at_the_saddle": "H–H 0.78 Å", "log10_prefactor": 10.2}, {"step": "H2* + F* → HF* + H*", "note": "Its top is the highest of several saddles.", "rev-vdW-DF2": [1.14, 1.26, -3.8, -1.6, 0.0], "r²SCAN+rVV10": [1.17, 1.25, -3.8, -1.6, 0.0], "optB88-vdW": [1.26, 1.38, -5.2, -2.7, -1.0], "RPBE": [1.11, 1.35, -4.8, -2.4, -0.7], "bonds_at_the_saddle": "H–H 1.37 Å, H–F 1.02 Å", "log10_prefactor": 9.4}], "CH3*": [{"step": "CH3* → CH2* + H*", "values": "as above"}, {"step": "CH3* → CH3(g)", "rev-vdW-DF2": [1.94, 1.94, -4.3, -0.9, 1.4], "r²SCAN+rVV10": [1.76, 1.76, -2.4, 0.7, 2.8], "optB88-vdW": [1.95, 1.95, -4.4, -1.0, 1.3], "RPBE": [1.61, 1.61, -0.8, 2.0, 3.9], "log10_prefactor": 16.1}]}, "the_precursor_alone": {"about": "One dose and purge of the precursor on the clean face at 400 °C, in rev-vdW-DF2's simulation.", "gases_given_off_less_taken_up_per_nm2": {"TiF3(g)": 15, "TiF4(g)": -13, "AlF(g)": 7.3, "AlF3(g)": 0.24}, "left_on_each_nm2": {}, "one_of_its_routes": "1/6 Al3Ti(s) + TiF4(g) → 7/6 TiF3(g) + 1/2 AlF(g)", "steps": [{"step": "TiF4(g) → TiF4*", "values": "as above"}, {"step": "TiF4* → TiF3* + F*", "values": "as above"}, {"step": "TiF3* → TiF3(g)", "times": "7/6", "rev-vdW-DF2": [2.49, 2.49, -7.6, -3.1, 0.0], "r²SCAN+rVV10": [2.77, 2.77, -10.6, -5.6, -2.1], "optB88-vdW": [2.55, 2.55, -8.2, -3.6, -0.4], "RPBE": [1.56, 1.56, 2.3, 5.0, 6.9], "log10_prefactor": 18.8}, {"step": "1/3 Al3Ti(s) → 1/3 Ti(s) + Al*", "times": "1/2", "reaction_energy_eV": {"rev-vdW-DF2": 0.56, "r²SCAN+rVV10": 0.66, "optB88-vdW": 0.54, "RPBE": 0.55}}, {"step": "Ti(s) → Ti*", "times": "1/6", "reaction_energy_eV": {"rev-vdW-DF2": 0.8, "r²SCAN+rVV10": 0.58, "optB88-vdW": 0.79, "RPBE": 0.67}}, {"step": "Al* + F* → AlF*", "times": "1/2", "rev-vdW-DF2": [-0.33, 0.38, 8.9, 9.6, 10.1], "r²SCAN+rVV10": [-0.36, 0.51, 7.5, 8.5, 9.1], "optB88-vdW": [-0.32, 0.37, 9.0, 9.7, 10.2], "RPBE": [-0.38, 0.36, 9.1, 9.8, 10.2], "bonds_at_the_saddle": "Al–F 2.52 Å", "log10_prefactor": 12.9}, {"step": "AlF* → AlF(g)", "times": "1/2", "rev-vdW-DF2": [1.86, 1.86, -3.6, -0.4, 1.9], "r²SCAN+rVV10": [2.33, 2.33, -8.6, -4.5, -1.6], "optB88-vdW": [1.77, 1.77, -2.7, 0.4, 2.6], "RPBE": [1.65, 1.65, -1.4, 1.5, 3.5], "log10_prefactor": 16.0}, {"step": "Ti* + F* → TiF*", "times": "1/6", "rev-vdW-DF2": [-0.85, 0.2, 10.8, 11.1, 11.4], "r²SCAN+rVV10": [-0.92, 0.25, 10.2, 10.7, 11.0], "optB88-vdW": [-0.81, 0.19, 10.8, 11.2, 11.4], "RPBE": [-1.05, 0.18, 11.0, 11.3, 11.5], "bonds_at_the_saddle": "Ti–F 3.08 Å", "log10_prefactor": 12.9}, {"step": "TiF* + F* → TiF2*", "times": "1/6", "rev-vdW-DF2": [-0.7, 0.38, 8.9, 9.6, 10.1], "r²SCAN+rVV10": [-0.54, 0.44, 8.2, 9.1, 9.6], "optB88-vdW": [-0.72, 0.36, 9.0, 9.7, 10.2], "RPBE": [-0.44, 0.32, 9.5, 10.1, 10.5], "bonds_at_the_saddle": "Ti–F 3.34 Å", "log10_prefactor": 12.9}, {"step": "TiF2* + F* → TiF3*", "times": "1/6", "rev-vdW-DF2": [-0.44, 0.22, 10.5, 10.9, 11.1], "r²SCAN+rVV10": [-0.63, 0.14, 11.3, 11.6, 11.7], "optB88-vdW": [-0.45, 0.21, 10.5, 10.9, 11.2], "RPBE": [-0.4, 0.18, 10.9, 11.2, 11.5], "bonds_at_the_saddle": "Ti–F 3.12 Å", "log10_prefactor": 12.8}]}, "by_thermodynamics": {"about": "Each reactant's most favourable overall reaction by itself or with the film, whatever its rate, among the calculated solids and this network's gases, by rev-vdW-DF2's free energy at 300 °C.", "TiF4": {"reaction": "10/3 Al3Ti(s) + TiF4(g) → 13/3 TiAl2(s) + 4/3 AlF3(s)", "electronic energy, and free energy at 200, 300 and 400 °C with each gas at 1 bar, in eV": {"rev-vdW-DF2": [-3.39, -2.2, -1.97, -1.75], "r²SCAN+rVV10": [-4.06, -2.87, -2.64, -2.42], "optB88-vdW": [-3.87, -2.68, -2.45, -2.23], "RPBE": [-1.82, -0.63, -0.4, -0.18]}, "agreement": "The functionals agree on the sign at 300 °C, where they differ by up to 2.24 eV, or 120% of its mean size."}, "Al(CH3)2Cl": {"reaction": "2 Al3Ti(s) + Al(CH3)2Cl(g) → 1/3 AlCl3(s) + 2 TiC(s) + 20/3 Al(s) + 3 H2(g)", "electronic energy, and free energy at 200, 300 and 400 °C with each gas at 1 bar, in eV": {"rev-vdW-DF2": [-0.1, -1.39, -1.55, -1.71], "r²SCAN+rVV10": [0.02, -1.27, -1.43, -1.59], "optB88-vdW": [-0.08, -1.37, -1.53, -1.69], "RPBE": [1.24, -0.05, -0.2, -0.37]}, "agreement": "The functionals agree on the sign at 300 °C, where they differ by up to 1.35 eV, or 115% of its mean size."}, "H2": "none"}, "decomposition_in_the_gas": {"method": "Single points in Gaussian bases in our DFT code, on PBE0-D3(BJ) structures, for the single steps that a search with the learned potential OrbMol-v2 found likeliest. Saddles have transition-state theory's rates, and bonds that break without one a ceiling, from rejoining at every collision. The rates are for 10 Pa of the vapour in 100 Pa of N2, and are forward ones alone, so less is lost where the products rejoin. Surfaces, chains and routes of several steps aren't counted, and can be far faster. Against 5 measured rates of silanes' and aluminium alkyls' eliminations at high pressure, the rates were off by a mean factor of 18.1 in ωB97M-V, 19.8 in PBE0-D3(BJ) and 86.0 in r²SCAN-D4. As free-energy barriers, in ωB97M-V, 8 differences between them of over 0.2 eV (0.68 on average) were 29% off, and 100% had the right sign. So ωB97M-V missed our pass mark (tenfold, with differences under 50% off and 85% right in sign). No transition metal's rate was checked, nor the slowing at low pressure. These rates aren't in the simulation.", "TiF4": {"fastest_at_400_°C": "TiF4 → TiF3 + F", "log10 of a ceiling on the calculated channels' forward rate per second at 200, 300 and 400 °C": {"ωB97M-V": [-42.3, -32.2, -25.2], "PBE0-D3(BJ)": [-42.5, -32.3, -25.3], "r²SCAN-D4": [-46.8, -35.9, -28.3], "ωB97M(2)": [-43.5, -33.2, -26.0], "CCSD(T)": [-43.4, -33.1, -26.0]}}, "Al(CH3)2Cl": {"fastest_at_400_°C": "Al(CH3)2Cl → Al(CH3)Cl + CH3", "doubts": ["Some of these results are doubtful; see the notes after them."], "log10 of a ceiling on the calculated channels' forward rate per second at 200, 300 and 400 °C": {"ωB97M-V": [-21.8, -14.8, -9.9], "PBE0-D3(BJ)": [-19.4, -12.7, -8.2], "r²SCAN-D4": [-18.0, -11.5, -7.2], "ωB97M(2)": [-21.3, -14.4, -9.6], "CCSD(T)": [-20.6, -13.8, -9.1]}, "notes_on_the_results": {"doubts": ["The splitting of Al2(CH3)4Cl2 isn't counted as decomposition. In ωB97M-V, 0.942% of the formula units in 10 Pa are single Al(CH3)2Cl at 100 °C, and 100% at 400 °C. The total lacks their reactions with each other, and the oligomers' own channels."]}}, "H2": {"fastest_at_400_°C": "H2 → 2 H", "log10 of a ceiling on the calculated channels' forward rate per second at 200, 300 and 400 °C": {"ωB97M-V": [-39.8, -31.6, -25.8], "PBE0-D3(BJ)": [-38.0, -30.1, -24.5], "r²SCAN-D4": [-39.4, -31.3, -25.6], "ωB97M(2)": [-39.8, -31.6, -25.8], "CCSD(T)": [-40.2, -31.9, -26.1]}}}}, "simulated_growth": {"about": "Simulated every 25 °C. Growth is the metal's atoms a nm² in the last cycle, and counts from 0.15. It's unlimited, as in chemical vapour deposition, if it's over 30 or if a dose of the precursor by itself still deposits over a quarter as much after 200 to 1,900 s of it, on the shared steps, which lack any traps or routes that this cycle's add. That deposit may then still be changing, by tenfold or more. What one reactant deposits otherwise is named at about that share, and etching is a net loss of the metal. Such rates assume an endless supply of gas. Self-limited growth needn't be saturated, since the cycle may clear the residues that stop a reactant by itself. A window is where growth is self-limited, the metal's share of the deposit is within 9 at.% of the film's, the precursor doesn't go on depositing with its residues, and no foreign solid is named. One is named only if it's favoured at the end of every dose (in unlimited growth, of the precursor's), among the elements and the incomplete set of compounds, nearly all binary, that were calculated. The face also has to hold over one atom a nm² of each of its foreign elements, even if only in whole ligands, so a solid may be favoured within a window too. Of several, the one that gains most for each of its atoms is named, though another may be more stable. All four functionals put every checked deposition from a halide, a carbonyl or RuO4 too far uphill, by about half of its enthalpy's mean size, so a lack of growth, or etching, may be false even where they agree.", "doubt": "AlF or AlF3 or TiF3 leaves as fast as its vapour pressure in the model allows at 275 to 450 °C in rev-vdW-DF2; 375 to 625 °C in r²SCAN+rVV10; 300 to 475 °C in optB88-vdW; 150 °C in RPBE. That rate is an upper bound, and the pressure can be several powers of ten off, so any etching, onset or end of growth there is unsure. Up to 400 °C the film is etched as TiCl4 in only some functionals (350 to 400 °C in optB88-vdW; 225 to 275 °C in RPBE), so that may be their error. Up to 400 °C the film is etched as TiF3 in only some functionals (375 to 400 °C in rev-vdW-DF2; 300 to 400 °C in RPBE), so that may be their error. At 300 °C that gas's vapour pressure is about 1e-5 Pa in rev-vdW-DF2, 1e-8 Pa in r²SCAN+rVV10, 1e-6 Pa in optB88-vdW and 1e3 Pa in RPBE. In rev-vdW-DF2 at 275 to 400 °C a dose converts or removes nearly all of the main solid in the one layer within reach, so with a deeper reach it might go on. Near or below the simulated amounts of C*, DFT's layers rebuild the face or react, so their saturation is unsure, and a real face may go on reacting.", "rev-vdW-DF2": {"°C": [100, 150, 200, 250, 300, 350, 400], "Ti in a cycle": [0.18, 0.31, 0.18, 0.54, 1.4, 0.77, -1.1], "Al in a cycle": [0.032, 0.32, 0.37, 1.1, 4.3, 2.3, -3.3], "Ti from the precursor alone": [0, 0, 0, 0, -0.12, "etches all within reach", "etches all within reach"], "still_changing_in_the_last_cycle": "50 to 75 °C", "at_75_°C_where_the_cycles_give_no_growth": {"left_on_each_nm2": {"Ti(CH3)F3*": 2.4, "Al(CH3)Cl2*": 2.3, "TiF4*": 0.41, "TiF2*": 0.33}, "most_limiting_step": "Ti(CH3)F3* + H* → TiF3* + CH4*, in the dose and purge of H2. Its barrier on the bare face is 0.92 eV. Made ten times faster both ways, it raises the growth a few cycles later from 0.02 to 0.041, the most of 15 tried that pile up no residue. Over the last 20 of 200 more cycles the mean growth is 0.074 with that haste, and 0.019 without."}}, "r²SCAN+rVV10": {"°C": [100, 150, 200, 250, 300, 350, 400], "Ti in a cycle": [0.026, 0.5, 0.45, 0.79, 2.3, 3.5, 3.8], "Al in a cycle": [0.0068, 0.53, 0.9, 1.6, 6.8, 13, 100], "Ti from the precursor alone": [0, 0, 0, 0, -0.13, 0, 0], "atoms from Al(CH3)2Cl alone, in one dose after a long exposure of the clean face": [0, 0, 0, 0, 0, 3.5, 110], "earlier_cycles_that_did_grow_where_the_last_doesn't,_if_ten_or_more": {"125 °C": 39}, "at_125_°C_where_the_cycles_give_no_growth": {"left_on_each_nm2": {"TiF*": 2.3, "TiF4*": 1.5, "TiCl4*": 1.4, "TiCl3*": 1.0}, "most_limiting_step": "TiF* → Ti* + F*, in the dose and purge of H2. Its barrier on the bare face is 1.16 eV. Made ten times faster both ways, it raises the growth a few cycles later from 0.1 to 0.28, the most of 16 tried that pile up no residue. Over the last 20 of 200 more cycles the mean growth is 0.22 with that haste, and 0.1 without. It makes a bare adatom, which real growth may not need."}}, "optB88-vdW": {"°C": [100, 150, 200, 250, 300, 350, 400], "Ti in a cycle": [0.17, 0.0074, 0, -0.0053, -0.011, -0.5, -3.8], "Al in a cycle": [0.011, 0.015, -0.012, -0.016, -0.033, -1.5, -11], "Ti from the precursor alone": [0, 0, 0, 0.0051, -0.073, "etches all within reach", "etches all within reach"], "atoms from Al(CH3)2Cl alone, in one dose after a long exposure of the clean face": [0, 0, 0, 0, 0, 0.0093, 31], "still_changing_in_the_last_cycle": "50 and 100 °C", "at_75_°C_where_the_cycles_give_no_growth": {"left_on_each_nm2": {"Ti(CH3)F3*": 1.8, "TiCl4*": 1.7, "TiF4*": 1.1, "Al(CH3)Cl2*": 0.66}, "most_limiting_step": "Ti(CH3)F3* + H* → TiF3* + CH4*, in the dose and purge of H2. Its barrier on the bare face is 0.91 eV. Made ten times faster both ways, it raises the growth a few cycles later from 0.012 to 0.067, the most of 17 tried that pile up no residue. Over the last 20 of 200 more cycles the mean growth is 0.074 with that haste, and 0.028 without."}}, "RPBE": {"°C": [100, 150, 200, 250, 300, 350, 400], "Ti in a cycle": [0.013, -0.012, -0.11, -0.71, -1.5, -3.7, -3.6], "Al in a cycle": [-0.025, -0.054, -0.34, -2.1, -4.5, -11, -11], "Ti from the precursor alone": [0, 0, -0.038, "etches all within reach", "etches all within reach", "etches all within reach", "etches all within reach"], "atoms from Al(CH3)2Cl alone, in one dose after a long exposure of the clean face": [0, 0, 0.011, 0, 1.8, 0.78, 0], "still_changing_in_the_last_cycle": "125 °C", "where_the_film_loses_almost_only_Al,_which_can't_last": "50 °C", "at_200_°C_where_the_cycles_give_no_growth": {"left_on_each_nm2": {}}}, "rev-vdW-DF2, if every adsorbate crowds every other": {"50 to 125 °C": "no growth of Al3Ti, with solid TiC favoured", "150 to 200 °C": "self-limited growth, off the film's composition, with solid TiC favoured", "225 to 300 °C": "no growth of Al3Ti, with solid TiC favoured", "325 to 350 °C": "etching, with solid TiC favoured", "375 to 400 °C": "etching, with solid TiC favoured; a dose converts or removes nearly all of the main solid within reach, so the amounts may depend on that assumed depth", "425 to 575 °C": "etching, with solid C favoured; a dose converts or removes nearly all of the main solid within reach, so the amounts may depend on that assumed depth", "600 to 650 °C": "etching; a dose converts or removes nearly all of the main solid within reach, so the amounts may depend on that assumed depth"}, "rev-vdW-DF2, if a metal atom can join or leave the film with one halogen, as at a kink": {"50 to 125 °C": "no growth of Al3Ti, with solid TiC favoured", "150 to 175 °C": "self-limited growth, with solid TiC favoured", "200 to 225 °C": "no growth of Al3Ti, with solid TiC favoured", "250 °C": "self-limited growth, with solid TiC favoured", "275 to 325 °C": "self-limited growth, with solid TiC favoured; a dose converts or removes nearly all of the main solid within reach, so the amounts may depend on that assumed depth", "350 °C": "self-limited growth, with solid C favoured; a dose converts or removes nearly all of the main solid within reach, so the amounts may depend on that assumed depth", "375 °C": "no growth of Al3Ti, with solid C favoured; a dose converts or removes nearly all of the main solid within reach, so the amounts may depend on that assumed depth", "400 to 600 °C": "etching, with solid C favoured; a dose converts or removes nearly all of the main solid within reach, so the amounts may depend on that assumed depth", "625 to 650 °C": "etching; a dose converts or removes nearly all of the main solid within reach, so the amounts may depend on that assumed depth"}}, "one_simulated_cycle": {"about": "Cycle 5 of rev-vdW-DF2's simulation at 225 °C, on each nm². Only the largest amounts are given.", "doses": [{"dose": "TiF4", "gases_given_off_less_taken_up": {"TiF4(g)": -1.2}, "left_after_its_purge": {"C*": 7.7, "TiF4*": 1.1, "TiCl4*": 0.27, "F*": 0.12, "AlClF2*": 0.1, "C2*": 0.094}, "change_in_solids": {"TiAl2(s)": 0.061, "Al3Ti(s)": -0.056, "TiAl(s)": 0.027}}, {"dose": "Al(CH3)2Cl", "gases_given_off_less_taken_up": {"Al(CH3)2Cl(g)": -210000, "Al(CH3)3(g)": 100000, "Al(CH3)Cl2(g)": 100000, "H2(g)": 9.0, "[Al(CH3)2Cl]2(g)": -8.7, "Al(CH3)2F(g)": 4.5, "AlCl3(g)": 3.9}, "left_after_its_purge": {"C*": 12, "AlCl2*": 1.1, "AlCl3*": 0.47, "Cl*": 0.19, "TiCl4*": 0.12, "C2*": 0.083}, "change_in_solids": {"TiAl2(s)": 0.41, "Al3Ti(s)": 0.16, "TiAl(s)": -0.034}}, {"dose": "H2", "gases_given_off_less_taken_up": {"H2(g)": -5.0, "Al(CH3)2Cl(g)": 1.1, "Al(CH3)Cl2(g)": 0.76, "C2H2(g)": 0.28, "C2H4(g)": 0.063, "Al(CH3)3(g)": 0.011}, "left_after_its_purge": {"C*": 7.6, "TiCl4*": 0.26, "AlCl2*": 0.17, "C2*": 0.16, "Cl*": 0.088}, "change_in_solids": {"TiAl2(s)": -0.11, "Al3Ti(s)": -0.095}}]}, "simulated_window_up_to_400_°C": {"rev-vdW-DF2": "none", "r²SCAN+rVV10": "175 °C", "optB88-vdW": "none", "RPBE": "none", "agreement": "The functionals disagree on whether there is one.", "rev-vdW-DF2, if every adsorbate crowds every other": "none", "rev-vdW-DF2, if a metal atom can join or leave the film with one halogen, as at a kink": "none", "self-limited growth, without the window's other conditions": {"rev-vdW-DF2": "100 to 350 °C", "r²SCAN+rVV10": "150 to 300 °C", "optB88-vdW": "100 to 125 °C", "RPBE": "none"}}}